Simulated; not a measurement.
{"fragment": "C6H6", "formula": "C6H6", "abbreviations": {"C6H6": "benzene, C6H6"}, "face": "TiN(100)", "about": "Part of a network of reactions for the thermal atomic layer deposition of TiN on itself. The slab was cut from the crystal at rev-vdW-DF2's lattice (a = 4.230 Å), and is 6.4 Å thick, with its lowest 50% of atoms held and N and Ti outermost. In rev-vdW-DF2 it had the lowest surface energy of 6 endings with the film's own formula, of 6 low-index faces that aren't polar, each in its smallest cell. In rev-vdW-DF2's tests of this slab with Cl, CO and an adatom, a finer k-mesh than the energies' moved an energy of adsorption by up to 0.03 eV (1.4%), a wider cell (where the site was the same) by 0.010 eV (0.5%), and more held layers by 0.12 eV (6.2%), where the percentages are of those energies' mean size. Its low work function can bring the program's warning of density in the vacuum, but 7.5 Å more vacuum moved the energies of NH₃, NH₂ and Br by under 0.001 eV (0.1% of their binding). Vibrations are taken on a rigid slab, so by the reduced mass the stretch of a bond to one of its N, other than H's, can be a quarter or more too low.", "method": "Plane-wave PAW DFT. rev-vdW-DF2 made the structures and vibrations, from starts that learned potentials proposed, and r²SCAN+rVV10, optB88-vdW and RPBE are single points on those structures. optB88-vdW is close kin to rev-vdW-DF2, so their agreement shows little, and RPBE has no dispersion, so it binds large fragments too weakly. A star marks what is adsorbed. Each fragment is alone in its cell on a clean face, where a film that grows is crowded and rough. Energies are electronic, with no zero-point energy unless they say so. The slab is Ti48N48, with its lowest 48 atoms held, in a cell of 1.07 nm² by 22.5 Å, with a dipole correction. Its k-mesh is 2×2 shifted for structures and 3×3 for energies, which are extrapolated from a Gaussian smearing of 0.2 eV. Each energy had a search for lower electronic states. rev-vdW-DF2's also tested for a magnet, and the other methods have spin only where it found one. Free molecules and solids were relaxed in rev-vdW-DF2 too, in cells and meshes of their own, and each method has one cutoff for them and the slab. Atoms count as bonded within 1.22 times the sum of their covalent radii plus 0.1 Å, and hollows of different stacking aren't told apart. Wavenumbers are with the slab held still, so by the reduced mass the stretch of a bond to one of its atoms is too low, by up to about half where that atom is much the lighter.", "search": "The learned potential PET-MAD relaxed 112 starts, which were made by docking it at random sites. It then tried 96 changes to the lowest. Another learned potential relaxed 144 more starts. DFT relaxed 3 of the proposed structures.", "known_errors": ["Against 9 binding energies of H, O and small molecules on Ru, Rh and Ir, derived from measurements, the mean absolute error was 0.33 eV (29% of the mean size) in rev-vdW-DF2, 0.49 (43%) in r²SCAN+rVV10, 0.33 (29%) in optB88-vdW and 0.29 (25%) in RPBE. In rev-vdW-DF2, all of them were too strong. RPBE's error is mostly that of NH₃ and two alkanes, which it binds too weakly or not at all. In rev-vdW-DF2, 7 differences between them of over 0.2 eV (0.61 on average) were 25% off, and 100% had the right sign. So rev-vdW-DF2 missed our pass mark (0.2 eV and 25%, with differences under 50% off and 85% right in sign). Trends between faces are barely tested. No measured case had a halogen, a precursor or a large ligand, or was on Mo or a compound.", "A random 75 early fragments were searched again, about three times as hard and from another seed. In rev-vdW-DF2 that found a state over 0.1 eV lower (3% of a mean formation energy) in 6 of them, by at most 0.8 eV. The larger ones among them had had about 50 to 65 starts on PET-MAD, where later ones have 112."], "first_starts_that_became_something_else_on_PET-MAD": {"[CH]1[CH][CH]2[CH][CH]2[CH]1*": 1}, "adsorption_energy_eV": {"reaction": "C6H6(g) → C6H6*", "rev-vdW-DF2": -0.64, "r²SCAN+rVV10": -0.78, "optB88-vdW": -0.77, "RPBE": 0.36, "range": "1.14 eV, 179% of their mean size (0.14 eV without RPBE)", "signs": "differ, but only by RPBE's"}, "formation_energy_eV": {"reaction": "6 CH4(g) → C6H6* + 9 H2(g)", "rev-vdW-DF2": 5.72, "r²SCAN+rVV10": 6.49, "optB88-vdW": 5.5, "RPBE": 7.36, "range": "1.86 eV, 30% of their mean size (0.99 eV without RPBE)", "signs": "agree"}, "desorption": {"about": "Whole, by detailed balance with an ideal gas, assuming that every collision sticks with no barrier, on 15 sites a nm². It may react sooner. The adsorbate's atoms vibrate harmonically on a rigid slab, with imaginary modes and those under 50 cm⁻¹ raised to that, which understates the entropy of what is loosely bound.", "°C": [200, 300, 400], "rev-vdW-DF2_zero_point_change_on_adsorbing_eV": 0.01, "free_energy_of_adsorption_at_10_Pa_eV": {"rev-vdW-DF2": [0.48, 0.71, 0.92], "r²SCAN+rVV10": [0.34, 0.56, 0.78], "optB88-vdW": [0.35, 0.57, 0.78]}, "log10_rate_constant_per_s": {"rev-vdW-DF2": [9.1, 10.1, 10.8], "r²SCAN+rVV10": [7.6, 8.9, 9.7], "optB88-vdW": [7.7, 8.9, 9.8], "range": [1.5, 1.2, 1.1]}, "unbound_at_this_structure_or_too_weakly_bound_for_a_rate_in": ["RPBE"]}, "in_rev-vdW-DF2": {"bonded": "no bond to the slab", "bonds_to_the_slab_Å": "none, and the nearest contact is 3.03 Å", "own_bonds_Å": {"C1–C3": 1.4, "C3–C5": 1.4, "C5–C7": 1.4, "C7–C9": 1.4, "C1–C11": 1.4, "C9–C11": 1.4}, "bader_charge_e": -0.05, "bader_charges_e": {"C1": -0.03, "C3": -0.05, "C5": -0.04, "C7": -0.03, "C9": -0.05, "C11": -0.04}, "work_function_eV": {"clean": 3.17, "with_it": 2.93}, "largest_move_of_a_slab_atom_Å": 0.06, "wavenumbers_cm-1": "32 33 38 86 101 117 392 394 597 598 665 691 828 830 941 948 974 979 995 1028 1029 1143 1157 1162 1335 1337 1461 1463 1567 1568 3058 3063 3075 3079 3089 3092", "structure_Å": "C1 0.00 0.00 2.96; H2 -0.82 0.73 2.96; C3 -0.28 -1.37 2.95; H4 -1.32 -1.71 2.96; C5 0.76 -2.30 2.95; H6 0.54 -3.37 2.97; C7 2.09 -1.86 2.96; H8 2.90 -2.59 2.96; C9 2.37 -0.49 2.95; H10 3.41 -0.15 2.97; C11 1.33 0.44 2.95; H12 1.55 1.51 2.97"}, "run_times": ["a search for a fragment's poses with the learned potential PET-MAD (108 atoms): 613 s on 16 vCPUs (Intel Xeon).", "relaxations with a learned potential, and not DFT (108 atoms): 27 s on one shared H100.", "rev-vdW-DF2 relaxation of a slab, 4 runs (96 to 108 atoms): 72 to 433 s each on 16 vCPUs (AMD EPYC, Intel Xeon).", "rev-vdW-DF2 single point on a slab, with a search for lower electronic states, 3 runs (96 to 108 atoms): 50 to 327 s each on 16 vCPUs (AMD EPYC, Intel Xeon).", "r²SCAN+rVV10 single point on a slab, with a search for lower electronic states, 2 runs (96 to 108 atoms): 131 to 328 s each on 16 vCPUs (AMD EPYC, Intel Xeon).", "optB88-vdW single point on a slab, with a search for lower electronic states, 2 runs (96 to 108 atoms): 53 to 105 s each on 16 vCPUs (AMD EPYC, Intel Xeon).", "RPBE single point on a slab, with a search for lower electronic states, 2 runs (96 to 108 atoms): 37 to 47 s each on 16 vCPUs (AMD EPYC, Intel Xeon).", "rev-vdW-DF2 force constants of an adsorbate by finite differences in the DFT code, 2 runs (108 atoms): 513 to 611 s each on 16 vCPUs (AMD EPYC)."]}